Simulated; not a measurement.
{"formula": "Y2Mn4Zn3C3", "space_group": "C2/c", "property": "Bader charges", "method": {"name": "r²SCAN, with Bader's analysis of the density", "program": "our DFT code", "known_error": "In our tests on over 100 crystals, our DFT code's and VASP's mean charges of an element differed by 0.01 e in the median, and by about 0.3 e at most, in perchlorates, where our DFT code's match a calculation with all the electrons."}, "notes": ["Sites are numbered by element in the order of the structure's list, and are given only where an element's atoms differ by 0.05 e or more.", "A Bader charge is not an oxidation state: in a salt it's usually smaller, and in an alloy it also counts how the atoms share the space.", "Our own script averages the atoms' charges, and gives any maximum of the density on a bond between two like atoms of a non-metal or metalloid to those atoms.", "Electrons between the atoms, as in an electride, count as an atom's unless the density has a maximum there.", "The remaining notes are on the crystal's structure and ground state.", "r²SCAN can give a metal moments that are too large, or that the real one lacks, and can choose the wrong order."], "values": {"mean_charges_e": {"Y": 1.71, "Mn": 0.77, "Zn": -0.55, "C": -1.61}, "charges_of_unlike_sites_e": {"C1": -1.65, "C2": -1.58}, "mean_basin_volumes_Å3": {"Y": 14.2, "Mn": 11.4, "Zn": 18.3, "C": 11.9}}, "structure": {"cell": {"a": 9.343, "b": 5.366, "c": 13.442, "beta": 102.39}, "sites": [["Y", "8f", 0.0413, 0.0778, 0.8833], ["Mn", "8f", 0.1111, 0.4108, 0.0755], ["Mn", "8f", 0.2276, 0.425, 0.4244], ["Zn", "4e", 0, 0.4274, 0.25], ["Zn", "8f", 0.2478, 0.1677, 0.251], ["C", "4c", 0.25, 0.25, 0], ["C", "8f", 0.0914, 0.2751, 0.4998]], "relaxed_in": "r²SCAN", "starting_structure": "a calculated one from the Open Quantum Materials Database"}, "ground_state": {"method": "r²SCAN", "program": "our DFT code", "energy_above_hull_meV_per_atom": 17, "magnetic_order": "antiferromagnetic"}, "run_times": {"this_property": ["Our DFT code, r²SCAN single point with Bader charges (24 atoms, 288 k-points, spin-polarised): 1.9 min on 16 vCPUs (AMD EPYC)."]}}